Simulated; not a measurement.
{"formula": "Co5Ni3", "space_group": "Cmmm", "property": "orbital make-up of the electronic states", "method": {"name": "r²SCAN, with Löwdin's projections of the states", "program": "our DFT code", "known_error": "In our tests on 61 crystals, our DFT code and VASP agreed within 0.05 eV on a centre and 1 point on a share nine times in ten, but another choice of orbitals often changes a share by 10 to 60% of itself, and typically moves a centre by 0.1 eV, or by 0.3 for an early metal's d and 0.7 for a metal's p."}, "notes": ["Our DFT code projects the states on free atoms' orbitals, made orthogonal by Löwdin's method, and our own script averages over energy, so counts and shares are approximate.", "A shell's centre is the mean energy of the middle 80% of its filled states, over all its element's atoms, and its marks are the means around their 10% and 90% points. Its count includes its share of the bonds, so a formally empty shell has one too.", "Energies are from the Fermi level, and states are counted down to −12 eV. A shell may have gaps between its marks, so its centre is a mean and needn't be a level. Weight in a distant band can pull a mark far out, and the centre too.", "Densities of states are of both spins, and are converged to about 5%, except beside narrow peaks and in dips. Those at the Fermi level are averaged over about 0.1 eV, so beside a steep edge they take in its tail.", "The rest of the states lies in shells that aren't named, such as most elements' outer s, or in no orbital, as between the atoms. Most metals' empty p shells aren't projected on, so their neighbours' counts and shares take in part of that weight.", "The remaining notes are on the crystal's structure and ground state.", "r²SCAN puts the magnetic metals Cr, Fe and Co too low in energy beside many of their compounds, so one that has been made can seem unstable, most of all where that element is among its competing phases.", "r²SCAN can give a metal moments that are too large, or that the real one lacks, and can choose the wrong order."], "values": {"filled_shells": {"Co 3d": {"electrons_per_atom": 7.7, "centre_eV": -2.96, "lower_mark_eV": -5.1, "upper_mark_eV": -0.9}, "Ni 3d": {"electrons_per_atom": 8.8, "centre_eV": -2.36, "lower_mark_eV": -4.4, "upper_mark_eV": -0.9}}, "states_at_the_fermi_level_per_eV_per_atom": 0.85, "mean_states_per_eV_per_atom_in_ranges_from_the_fermi_level": {"−1.5 to 0 eV": 1.3, "−0.3 to 0 eV": 0.86, "0 to 0.3 eV": 0.86, "0 to 1.5 eV": 1.04}, "shares_at_the_fermi_level_percent": {"Co 3d": 65, "Ni 3d": 24, "the rest": 11}, "states_at_the_fermi_level_per_eV_per_atom_of_its_element": {"Co 3d": 0.88, "Ni 3d": 0.55}}, "structure": {"cell": {"a": 6.932, "b": 7.09, "c": 3.466}, "sites": [["Co", "2a", 0, 0, 0], ["Co", "4e", 0.25, 0.25, 0], ["Co", "4j", 0, 0.2476, 0.5], ["Ni", "2b", 0.5, 0, 0], ["Ni", "4h", 0.2541, 0, 0.5]], "relaxed_in": "r²SCAN", "starting_structure": "a calculated one from the Alexandria database"}, "ground_state": {"method": "r²SCAN", "program": "our DFT code", "energy_above_hull_meV_per_atom": 20, "magnetic_order": "ferromagnetic"}, "notes_on_the_results": {"notes": ["Within 1.5 eV of the Fermi level the density of states, per eV and atom and averaged over about 0.1 eV, is highest (2.86) at −1.45 eV. Within 1.5 eV of the Fermi level it is lowest (0.36) at the upper end of that range."]}, "run_times": {"this_property": ["Our DFT code, r²SCAN single point with density of states (8 atoms, 490 k-points, 3,211-point k-mesh for the density of states, spin-polarised): 61 s on 16 vCPUs (AMD EPYC)."]}}